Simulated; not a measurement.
{"formula": "RbNaTl2Cl8", "space_group": "I-4", "property": "spin–orbit splittings at the band edges", "method": {"name": "r²SCAN with spin–orbit coupling", "program": "dft", "known_error": "In our tests on 11 semiconductors with no atom heavier than tellurium, r²SCAN's split-off energies were typically 5% under the measured ones (in Carrier and Wei, arXiv:cond-mat/0403409), while its gaps are usually too narrow, and its spin splittings have had only one test against measurement (Sakano et al., arXiv:1205.3005)."}, "notes": ["The bands, and so the gap, were made self-consistent with spin–orbit coupling, with no atom moved.", "The remaining notes are on the crystal's structure and ground state.", "The gap of a halide in r²SCAN+rVV10 is typically 25 to 35% too narrow, by our tests."], "values": {"r²SCAN_gap_without_the_coupling_eV": 2.62, "r²SCAN_gap_with_the_coupling_eV": 2.62, "valence_top_at": "Γ", "conduction_bottom_at": "Γ", "valence_spin_splitting_meV": 0, "valence_spin_splitting_coefficient_α_eV_Å": "under 0.05", "conduction_spin_splitting_meV": 0, "conduction_spin_splitting_coefficient_α_eV_Å": "under 0.05"}, "structure": {"cell": {"a": 6.801, "c": 14.957}, "sites": [["Rb", "2a", 0, 0, 0], ["Na", "2c", 0, 0.5, 0.25], ["Tl", "2b", 0, 0, 0.5], ["Tl", "2d", 0, 0.5, 0.75], ["Cl", "8g", 0.1655, 0.2473, 0.4065], ["Cl", "8g", 0.1857, 0.7543, 0.8316]], "relaxed_in": "r²SCAN+rVV10", "starting_structure": "a calculated one from the Alexandria database"}, "ground_state": {"method": "r²SCAN+rVV10", "program": "dft", "energy_above_hull_meV_per_atom": 26, "magnetic_order": "none"}, "notes_on_the_results": {"notes": ["Without the coupling, neither edge is a threefold level that lies clear of the other bands, so no split-off energy is given.", "Spins at the valence edge: the band's two branches lie within 1 meV of each other. Near Γ they have no splitting that is linear in k, or one with a coefficient under 0.05 eV Å. The fit gives about 0.005, which is too small to be resolved here.", "Spins at the conduction edge: the band's two branches lie within 1 meV of each other. Near Γ they have no splitting that is linear in k, or one with a coefficient under 0.05 eV Å."]}, "run_times": {"this_property": ["r²SCAN single point, 2 runs (12 atoms): 11 s (32 k-points) and 31 s (128 k-points) on 4 vCPUs (Intel Xeon).", "r²SCAN single point with band energies, 2 runs (12 atoms, 32 k-points): 13 s (bands at 4 k-points) and 25 s (bands at 34 k-points) on 4 vCPUs (Intel Xeon).", "r²SCAN+SOC single point with band energies (12 atoms, 32 k-points, with a search for the band edges over many further k-points): 54 s on 16 vCPUs (Intel Xeon).", "Together these used 20 vCPU-minutes."]}}